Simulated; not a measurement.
{"material": "amorphous Al₂Zn₂O₅ on monolayer MoS₂", "family": "amorphous insulators on monolayer channels", "design": {"channel": "MoS2", "host": "Zn", "guest": "Al", "share": 0.5, "nitrogen": 0}, "what": "one cell of amorphous Al₂Zn₂O₅", "formula": "Al30Zn30O75", "method": "Quenched from the melt with the learned potential PET-MAD, which also gave the vibrations, and relaxed with its cell in r²SCAN (our DFT code). The gap with vibrations is from one snapshot, so its difference from the gap at rest is noisy. A gap is at Γ. It passes over one filled level for every 20 anions, and up to as many empty ones that are spread over fewer than ten atoms. The optical permittivity is from r²SCAN in VASP.", "check_against_measurements": {"summary": "This method failed its check, against 20 barriers for holes by photoemission on MoS₂ and WS₂ of one or more layers. A change of insulator was 1.31 eV off (root mean square), where 0.5 was allowed and predicting no change gives 1.28. The values were 1.0 eV off, and the worst, one each of TiO₂ and ZnO, 2.5 eV. Three changes of channel on silica were 0.95 eV off, against 0.57. Six conduction edges by internal photoemission were from 0.4 eV too low to 1.4 eV too high. These figures are from before hydrogen was tethered to the anions in the melt. The channel's gap, which the barrier for electrons subtracts, is unchecked, as are the density, the permittivity and the bonds.", "properties": {}}, "caveats": ["By our own rule, a cell is partly crystallised if its cations' strongest Bragg peak is over half a perfect crystal's. Glassy ones have 0.15 to 0.4 of it, and some lie between.", "The hybrid's gaps of these glasses can miss those of real films by about 2 eV either way. Silica's is 9.9 eV against a measured 8.9 (Afanas'ev and Stesmans, 2000)."], "quench_ps": 15.0, "partly_crystallised": false, "density_g_cm3": 3.801, "optical_permittivity_zz": 3.005, "gap_ev": {"r2scan": 2.621, "hse06": 3.839, "dielectric_dependent_pbe0": 5.397, "dielectric_dependent_pbe0_with_vibrations": 5.058}, "cations": {"Al": {"anions_around": 4.267, "median_bond_angstrom": 1.782}, "Zn": {"anions_around": 3.867, "median_bond_angstrom": 1.97}}, "largest_force_left_ev_angstrom": 0.055, "structure_from_learned_potential": {"lattice_angstrom": [[12.008, 0.0, 0.0], [0.0, 12.008, 0.0], [0.0, 0.0, 12.008]], "sites_fractional": [["O", 0.5774, 0.3027, 0.114], ["Al", 0.3212, 0.7963, 0.1398], ["O", 0.0297, 0.9686, 0.3257], ["O", 0.8348, 0.7825, 0.4944], ["Al", 0.1586, 0.3883, 0.8797], ["O", 0.046, 0.0278, 0.0573], ["Al", 0.6249, 0.7533, 0.4611], ["Al", 0.6474, 0.705, 0.7112], ["Zn", 0.3265, 0.592, 0.2673], ["O", 0.3235, 0.8713, 0.79], ["Zn", 0.9139, 0.3671, 0.9644], ["O", 0.8343, 0.5423, 0.5399], ["O", 0.6978, 0.9733, 0.3183], ["O", 0.0861, 0.7761, 0.8769], ["Zn", 0.9439, 0.9811, 0.1732], ["O", 0.5996, 0.9368, 0.9102], ["Zn", 0.9661, 0.098, 0.4037], ["Zn", 0.6787, 0.4955, 0.4765], ["Zn", 0.0682, 0.3328, 0.2667], ["O", 0.9054, 0.1696, 0.7211], ["Al", 0.2451, 0.5386, 0.691], ["O", 0.4823, 0.7279, 0.443], ["Al", 0.1831, 0.6591, 0.8987], ["O", 0.5964, 0.0939, 0.5203], ["Zn", 0.8376, 0.5621, 0.7046], ["O", 0.6455, 0.1916, 0.3126], ["O", 0.5263, 0.7783, 0.7501], ["O", 0.5623, 0.5917, 0.0663], ["Al", 0.5061, 0.1861, 0.0677], ["O", 0.2272, 0.1049, 0.3986], ["O", 0.2109, 0.2741, 0.9602], ["O", 0.4257, 0.7297, 0.234], ["Al", 0.388, 0.7393, 0.7698], ["Zn", 0.1883, 0.9717, 0.3248], ["O", 0.7923, 0.3364, 0.1993], ["Zn", 0.7801, 0.1265, 0.8164], ["O", 0.3627, 0.1804, 0.093], ["Al", 0.7348, 0.845, 0.2497], ["Al", 0.567, 0.9232, 0.046], ["O", 0.9617, 0.2172, 0.3036], ["Al", 0.3657, 0.7868, 0.3689], ["Zn", 0.6784, 0.562, 0.948], ["O", 0.4758, 0.2231, 0.924], ["Al", 0.192, 0.1329, 0.5381], ["Al", 0.6807, 0.085, 0.2221], ["Zn", 0.4588, 0.4092, 0.3633], ["O", 0.3937, 0.431, 0.9889], ["O", 0.2495, 0.0376, 0.6359], ["O", 0.7751, 0.2563, 0.9099], ["O", 0.679, 0.7321, 0.3259], ["O", 0.4488, 0.2226, 0.6066], ["Al", 0.7033, 0.0069, 0.4654], ["O", 0.5783, 0.0624, 0.113], ["O", 0.3481, 0.8929, 0.4761], ["O", 0.2823, 0.8676, 0.2638], ["Zn", 0.1574, 0.6635, 0.4989], ["O", 0.2702, 0.6468, 0.1153], ["Al", 0.8846, 0.2227, 0.1818], ["Zn", 0.5366, 0.3644, 0.6255], ["Al", 0.3303, 0.8935, 0.9413], ["Zn", 0.3998, 0.5896, 0.014], ["Al", 0.0601, 0.7405, 0.7309], ["O", 0.0158, 0.6828, 0.4168], ["Zn", 0.5759, 0.7001, 0.19], ["O", 0.7237, 0.8305, 0.713], ["O", 0.8283, 0.4047, 0.747], ["O", 0.815, 0.0959, 0.1634], ["O", 0.1949, 0.5138, 0.5577], ["O", 0.6493, 0.839, 0.132], ["O", 0.6279, 0.8886, 0.5136], ["O", 0.3595, 0.6324, 0.6723], ["O", 0.6779, 0.0517, 0.7292], ["Al", 0.5697, 0.1379, 0.6639], ["Zn", 0.1479, 0.5464, 0.1094], ["O", 0.6373, 0.6531, 0.5726], ["O", 0.3132, 0.1826, 0.7819], ["Zn", 0.457, 0.6123, 0.5473], ["O", 0.6164, 0.4145, 0.8921], ["Al", 0.8529, 0.8207, 0.6422], ["O", 0.6092, 0.4474, 0.3019], ["O", 0.0031, 0.3572, 0.6067], ["O", 0.4303, 0.8618, 0.0466], ["O", 0.8574, 0.5675, 0.3189], ["O", 0.0599, 0.4115, 0.4085], ["O", 0.8373, 0.0485, 0.5043], ["O", 0.2293, 0.4048, 0.7518], ["O", 0.1866, 0.2698, 0.1865], ["O", 0.1472, 0.6211, 0.7599], ["O", 0.9235, 0.7019, 0.7002], ["Zn", 0.1063, 0.1831, 0.0607], ["O", 0.8765, 0.8434, 0.2263], ["Zn", 0.2317, 0.891, 0.5836], ["O", 0.272, 0.6717, 0.3909], ["Al", 0.7105, 0.3431, 0.8056], ["Al", 0.8696, 0.6464, 0.4439], ["Zn", 0.479, 0.9443, 0.5458], ["O", 0.332, 0.6792, 0.8938], ["O", 0.2253, 0.2757, 0.5703], ["O", 0.4797, 0.0105, 0.702], ["Al", 0.4772, 0.3679, 0.8859], ["O", 0.7532, 0.3526, 0.445], ["O", 0.7069, 0.6078, 0.7981], ["O", 0.8065, 0.4796, 0.0239], ["O", 0.6402, 0.2675, 0.7041], ["O", 0.2265, 0.8436, 0.0309], ["Zn", 0.2885, 0.1964, 0.2829], ["Al", 0.3372, 0.0339, 0.7562], ["Al", 0.6095, 0.9234, 0.769], ["O", 0.5133, 0.4666, 0.5079], ["Zn", 0.086, 0.9008, 0.9788], ["O", 0.1314, 0.7805, 0.6087], ["Al", 0.1285, 0.3854, 0.5383], ["Al", 0.3277, 0.1799, 0.9344], ["Al", 0.3307, 0.2911, 0.6873], ["O", 0.0322, 0.4824, 0.1845], ["O", 0.4331, 0.3888, 0.748], ["O", 0.0483, 0.1093, 0.5452], ["Zn", 0.5331, 0.4536, 0.1534], ["Al", 0.9441, 0.3123, 0.7296], ["Zn", 0.5069, 0.1845, 0.4347], ["O", 0.3186, 0.0342, 0.912], ["Al", 0.6965, 0.328, 0.3124], ["O", 0.0214, 0.3507, 0.8478], ["Zn", 0.3127, 0.3439, 0.1066], ["Zn", 0.7117, 0.337, 0.0413], ["Zn", 0.0268, 0.5524, 0.3262], ["O", 0.9703, 0.2676, 0.075], ["Al", 0.9319, 0.0618, 0.6217], ["Zn", 0.8995, 0.3919, 0.4846], ["O", 0.1548, 0.5215, 0.9524], ["Zn", 0.9589, 0.8324, 0.3682], ["Zn", 0.8517, 0.4986, 0.1779], ["O", 0.4125, 0.2609, 0.3481], ["O", 0.9412, 0.9289, 0.6768], ["O", 0.3792, 0.4529, 0.2228]]}, "structure_after_r2scan": {"lattice_angstrom": [[12.144, 0.02, -0.138], [0.02, 12.06, -0.172], [-0.138, -0.172, 11.849]], "sites_fractional": [["O", 0.5847, 0.3023, 0.1128], ["Al", 0.3177, 0.8053, 0.1322], ["O", 0.0295, 0.9636, 0.33], ["O", 0.8437, 0.7859, 0.5023], ["Al", 0.1606, 0.3831, 0.8797], ["O", 0.0395, 0.0256, 0.0646], ["Al", 0.6117, 0.7493, 0.4543], ["Al", 0.6492, 0.7066, 0.7073], ["Zn", 0.3089, 0.5946, 0.2442], ["O", 0.3258, 0.8715, 0.7864], ["Zn", 0.9178, 0.3622, 0.9689], ["O", 0.8387, 0.5467, 0.5465], ["O", 0.6928, 0.9737, 0.3188], ["O", 0.0926, 0.7672, 0.8955], ["Zn", 0.9393, 0.9765, 0.1775], ["O", 0.6034, 0.9382, 0.9076], ["Zn", 0.9636, 0.0962, 0.4041], ["Zn", 0.6798, 0.501, 0.479], ["Zn", 0.0652, 0.3309, 0.2654], ["O", 0.9025, 0.1751, 0.718], ["Al", 0.251, 0.536, 0.6987], ["O", 0.4735, 0.7139, 0.4307], ["Al", 0.1971, 0.6562, 0.9272], ["O", 0.5918, 0.0898, 0.515], ["Zn", 0.8414, 0.5649, 0.7122], ["O", 0.6438, 0.1959, 0.3117], ["O", 0.5283, 0.7806, 0.743], ["O", 0.573, 0.5906, 0.0628], ["Al", 0.511, 0.1876, 0.0642], ["O", 0.2262, 0.1, 0.4017], ["O", 0.2124, 0.272, 0.9625], ["O", 0.4125, 0.7178, 0.215], ["Al", 0.3923, 0.7412, 0.7696], ["Zn", 0.1854, 0.9661, 0.325], ["O", 0.7937, 0.3352, 0.1994], ["Zn", 0.782, 0.126, 0.8096], ["O", 0.3698, 0.1878, 0.0876], ["Al", 0.7309, 0.8446, 0.25], ["Al", 0.5681, 0.924, 0.0431], ["O", 0.9618, 0.2154, 0.307], ["Al", 0.3544, 0.7788, 0.3679], ["Zn", 0.6873, 0.561, 0.9458], ["O", 0.4819, 0.224, 0.9183], ["Al", 0.1877, 0.13, 0.541], ["Al", 0.68, 0.085, 0.2239], ["Zn", 0.4588, 0.414, 0.3563], ["O", 0.4083, 0.4327, 0.9896], ["O", 0.2479, 0.0359, 0.6366], ["O", 0.7784, 0.2567, 0.9072], ["O", 0.6715, 0.7343, 0.3222], ["O", 0.4469, 0.221, 0.6041], ["Al", 0.6998, 0.0006, 0.4692], ["O", 0.5786, 0.0632, 0.1117], ["O", 0.3413, 0.8761, 0.4869], ["O", 0.2892, 0.8706, 0.2651], ["Zn", 0.1594, 0.6615, 0.5022], ["O", 0.2309, 0.6711, 0.0903], ["Al", 0.8832, 0.2193, 0.1834], ["Zn", 0.5346, 0.3613, 0.6208], ["Al", 0.3351, 0.9045, 0.9384], ["Zn", 0.4271, 0.5903, 0.9908], ["Al", 0.0697, 0.7282, 0.7481], ["O", 0.0162, 0.6841, 0.4219], ["Zn", 0.5684, 0.7038, 0.186], ["O", 0.7269, 0.8295, 0.7138], ["O", 0.8292, 0.4068, 0.7474], ["O", 0.8125, 0.0935, 0.1672], ["O", 0.1958, 0.5133, 0.5628], ["O", 0.647, 0.838, 0.1288], ["O", 0.6195, 0.8841, 0.5106], ["O", 0.3635, 0.6287, 0.6746], ["O", 0.6769, 0.0501, 0.7231], ["Al", 0.5675, 0.1371, 0.6596], ["Zn", 0.1308, 0.5477, 0.1088], ["O", 0.6358, 0.6531, 0.565], ["O", 0.3138, 0.188, 0.779], ["Zn", 0.4552, 0.6081, 0.5467], ["O", 0.6215, 0.4142, 0.888], ["Al", 0.86, 0.8218, 0.6533], ["O", 0.6047, 0.4504, 0.2943], ["O", 0.0033, 0.3595, 0.607], ["O", 0.4338, 0.8647, 0.0431], ["O", 0.8547, 0.5709, 0.324], ["O", 0.0575, 0.4133, 0.4093], ["O", 0.8349, 0.0448, 0.5032], ["O", 0.2312, 0.4012, 0.7527], ["O", 0.186, 0.2653, 0.1909], ["O", 0.1615, 0.6174, 0.7779], ["O", 0.9299, 0.704, 0.7142], ["Zn", 0.1061, 0.1772, 0.0647], ["O", 0.8711, 0.8425, 0.2317], ["Zn", 0.2293, 0.884, 0.6003], ["O", 0.2566, 0.669, 0.3767], ["Al", 0.7147, 0.342, 0.8016], ["Al", 0.8741, 0.6485, 0.4522], ["Zn", 0.4722, 0.9425, 0.5432], ["O", 0.3441, 0.6851, 0.8985], ["O", 0.2223, 0.2742, 0.5677], ["O", 0.48, 0.0127, 0.699], ["Al", 0.4844, 0.3663, 0.8816], ["O", 0.7522, 0.3612, 0.4407], ["O", 0.7066, 0.61, 0.7954], ["O", 0.8104, 0.4774, 0.024], ["O", 0.6403, 0.2658, 0.6994], ["O", 0.2335, 0.877, 0.0327], ["Zn", 0.2818, 0.2011, 0.2987], ["Al", 0.3423, 0.0404, 0.7527], ["Al", 0.6122, 0.9238, 0.765], ["O", 0.5158, 0.4651, 0.5063], ["Zn", 0.084, 0.8983, 0.9869], ["O", 0.1321, 0.7721, 0.6233], ["Al", 0.1271, 0.3862, 0.5405], ["Al", 0.3328, 0.1859, 0.9324], ["Al", 0.331, 0.2923, 0.6835], ["O", 0.0249, 0.4794, 0.1863], ["O", 0.4336, 0.3918, 0.7446], ["O", 0.046, 0.1064, 0.5485], ["Zn", 0.5257, 0.4518, 0.1431], ["Al", 0.9439, 0.3154, 0.7282], ["Zn", 0.5141, 0.1866, 0.4247], ["O", 0.3335, 0.0416, 0.9061], ["Al", 0.6924, 0.3327, 0.306], ["O", 0.0225, 0.3495, 0.85], ["Zn", 0.3085, 0.3413, 0.1092], ["Zn", 0.7138, 0.3384, 0.0385], ["Zn", 0.0252, 0.5533, 0.3298], ["O", 0.9705, 0.2615, 0.079], ["Al", 0.9301, 0.0627, 0.6225], ["Zn", 0.8988, 0.3966, 0.4831], ["O", 0.1658, 0.5104, 0.9587], ["Zn", 0.9546, 0.8339, 0.3771], ["Zn", 0.8485, 0.4986, 0.1821], ["O", 0.4129, 0.2648, 0.3467], ["O", 0.9364, 0.9379, 0.6887], ["O", 0.3715, 0.4557, 0.217]]}, "run_times": ["r²SCAN and HSE06 on the channel in our DFT code, 2 runs (3 to 12 atoms): 8 to 30 s each on 16 vCPUs (AMD EPYC, Intel Xeon).", "melt, quench and vibrations of the glass with PET-MAD, 6 runs (135 atoms): 1,698 to 4,208 s each on 4 vCPUs (AMD EPYC, Intel Xeon).", "r²SCAN relaxation of the glass in our DFT code, 6 runs (135 atoms): 118 to 865 s each on 16 vCPUs (AMD EPYC, Intel Xeon).", "levels of the glass in our DFT code, once with HSE06 and twice with dielectric-dependent PBE0, 6 runs (135 atoms): 339 to 530 s each on 16 vCPUs (AMD EPYC).", "melt and quench of the film with PET-MAD, 16 runs (156 atoms): 2,722 to 3,542 s each on 4 vCPUs (AMD EPYC).", "relaxation of the sheet on the film with PET-MAD and D3, 16 runs (192 atoms): 444 to 958 s each on 4 vCPUs (AMD EPYC).", "r²SCAN+rVV10 relaxation of the stack in our DFT code, 16 runs (192 atoms): 67 to 152 s each on 16 vCPUs (AMD EPYC, Intel Xeon)."]}